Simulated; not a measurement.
{"material": "amorphous SiO₂/largely crystalline HfO₂ with an oxide layer of 50% Ga and 50% Nb", "family": "dipole layers between amorphous silica and largely crystalline hafnia", "design": {"dopant": "Ga", "codopant": "Nb", "share": 50}, "added_cations_1e14_per_cm2": {"Ga": 3.63, "Nb": 3.63}, "method": "Learned potentials made this structure. NEP89 quenched the two films, and PET-MAD relaxed them, and then, with every mass set to 25 u, melted the middle of the stack at 5000 K, held it at 3200 K for 4.5 ps, cooled it to 1400 K in 9 ps and then to 100 K, and relaxed it. r²SCAN at 500 eV (PAW, Γ point, dipole correction) then relaxed it for up to 12 steps, towards 0.12 eV/Å. Atoms tagged 0 stayed where the potentials put them, and those tagged 2 moved as one body. The undoped stacks' and crystalline oxides' values were calculated beforehand in the DFT code, with the same PAW files. A threshold shift is the vacuum step of a blank, which is the same stack with a layer of HfO₂, less this stack's.", "check_against_measurements": "This method missed its check: for six elements, differences between mean shifts were 0.32 V off, where 0.25 was allowed and predicting no change gives 0.44. That supports a large change's direction, and not its size. The other quantities are unchecked. No measured shift was compared for Ga. No measured shift was compared for Nb.", "limits": "There is no silicon channel, gate metal or fixed charge, and the layer was put at the interface by hand. The potentials have no explicit long-range electrostatics. PET-MAD's energies favour large dipoles more than r²SCAN's do, so it probably exaggerates differences between layers. The slab's free faces can set its gap. The melt's height is fixed by an assumed volume for each oxide, which the added thickness mostly repeats.", "note": "This is one small glass. Its step scatters from glass to glass by 0.6 to 1.2 V, depending on the layer, so only the mean of many is a prediction. A state's shares are as the DFT code divides it among the atoms, and another division would give other shares.", "zero_of_the_shifts": "The blank only adds HfO₂ to HfO₂, which should shift nothing, yet its vacuum step lies 0.26 ± 0.05 V from that of the stack with no layer, for an unknown cause. So the zero of these shifts is unsure by about that much, and those from the blank were mostly more negative than the measured ones. This layer's mean shift is negative from the blank and positive from the stack with no layer, so the calculation doesn't show which way it moves a threshold.", "threshold_shift_of_all_cells_V": {"mean": -0.053, "standard_error": 0.07, "cells": 127, "mean_from_the_stack_with_no_layer": 0.209}, "r2SCAN": {"vacuum_step_hafnia_less_silica_eV": -0.667, "slab_gap_eV": 3.339, "highest_filled_state_shares": {"Si": 0.0, "O": 0.95, "Hf": 0.05, "Nb": 0.0, "Ga": 0.0}, "lowest_empty_state_shares": {"Si": 0.01, "O": 0.32, "Hf": 0.01, "Nb": 0.64, "Ga": 0.01}, "threshold_shift_V": -1.475, "largest_force_left_eV_per_angstrom": 0.066, "dopants": {"Ga": {"effective_coordination_number": 4.05, "oxygen_bond_angstrom": 1.845, "share_of_its_oxygens_on_Si": 0.44, "share_of_its_oxygens_on_Hf": 0.19}, "Nb": {"effective_coordination_number": 4.43, "oxygen_bond_angstrom": 1.894, "share_of_its_oxygens_on_Si": 0.24, "share_of_its_oxygens_on_Hf": 0.35}}, "Si_O_Si_bridges": 43, "oxygens_on_one_Si": 10, "O_O_bonds": 0}, "structure_from_the_learned_potentials": {"cell_angstrom": [10.5, 10.5, 29.0], "elements": "Si Si O O O Si O Si Si O O Si O O Si O O O O O O Si O O Si Si Si Si O O O Si O O O O Si O Si O O O O O Si O O O Si O O Si O Si O O Si O O O Si O Si O O O O O Si O Si O Hf O Hf O O O O O O O O O Hf Hf Hf Hf O O O O O O O Hf Hf Hf O O O O O Hf Hf O O O O Hf O Hf O O O Hf O Hf Hf O Hf O O Hf O O O O Hf Hf Hf O Hf O O O O O Hf O Hf O O O Nb Nb O Nb O O O Ga O O O O Ga O O Ga O O O Nb O O Ga O", "tags": "110100111011100001001011010000100110001000000011011111000101111100111011111111111121212121222112112221222221222212122122121212212121112121111222111111111111111111111111", "positions_angstrom": [[7.181, 4.3, 15.194], [5.796, 7.58, 9.418], [6.332, 1.3, 5.109], [10.162, 2.657, 13.704], [5.314, 8.679, 8.316], [4.929, 1.329, 5.963], [4.4, 4.436, 12.135], [8.209, 4.534, 10.422], [2.078, 7.067, 11.17], [9.841, 3.925, 6.836], [6.705, 4.432, 11.015], [6.85, 0.839, 12.413], [2.762, 2.728, 10.233], [1.359, 10.039, 5.356], [8.41, 9.022, 7.303], [3.289, 8.158, 5.536], [5.456, 6.79, 6.332], [8.236, 3.073, 15.396], [3.045, 9.826, 7.549], [9.927, 9.384, 6.874], [4.617, 6.605, 9.923], [8.284, 3.799, 7.298], [1.675, 0.395, 9.749], [0.511, 7.082, 11.146], [10.483, 0.13, 6.001], [9.484, 7.034, 11.641], [7.74, 1.018, 5.883], [6.879, 6.454, 7.027], [4.402, 2.863, 6.043], [0.426, 1.409, 6.871], [0.423, 1.919, 11.302], [3.821, 6.833, 6.315], [3.861, 0.31, 5.272], [7.903, 5.708, 15.46], [9.934, 8.349, 15.781], [8.003, 7.577, 6.698], [0.567, 2.962, 7.262], [3.082, 6.84, 7.793], [1.346, 1.979, 9.981], [7.867, 2.301, 6.87], [8.279, 9.181, 8.895], [9.19, 0.723, 5.13], [6.716, 6.516, 8.646], [3.444, 5.372, 5.689], [4.472, 10.071, 8.322], [1.948, 3.514, 6.688], [7.995, 1.22, 13.478], [4.224, 10.405, 9.867], [2.856, 9.693, 5.918], [9.44, 6.58, 13.167], [5.936, 3.92, 16.248], [3.558, 5.846, 8.964], [6.498, 8.324, 10.643], [8.995, 1.926, 14.541], [8.104, 3.951, 8.89], [0.556, 2.949, 8.88], [3.469, 4.04, 6.638], [8.715, 6.071, 10.567], [7.447, 10.14, 6.665], [5.913, 10.207, 13.137], [5.91, 3.767, 12.241], [2.606, 8.503, 10.672], [10.484, 3.176, 12.211], [9.145, 3.716, 11.46], [3.98, 4.497, 8.143], [5.157, 0.792, 7.496], [2.414, 5.697, 10.156], [7.49, 0.218, 11.044], [2.822, 10.144, 10.662], [7.414, 4.981, 6.602], [7.85, 9.24, 10.472], [8.95, 8.559, 11.418], [7.557, 6.467, 19.751], [2.269, 5.388, 19.988], [7.576, 1.206, 19.739], [5.776, 7.885, 20.11], [7.578, 10.29, 18.183], [9.314, 5.34, 20.098], [0.47, 5.117, 18.187], [7.661, 2.592, 18.314], [7.642, 5.07, 18.226], [0.438, 2.616, 18.293], [2.342, 9.577, 23.882], [5.828, 5.36, 19.957], [2.34, 2.893, 22.357], [2.121, 3.953, 18.484], [5.84, 8.142, 22.362], [9.236, 9.06, 18.615], [4.09, 6.739, 21.876], [5.79, 2.633, 20.168], [9.342, 9.574, 23.887], [7.59, 9.261, 22.07], [2.34, 1.517, 23.829], [9.264, 7.875, 20.256], [2.442, 2.647, 20.045], [4.092, 0.228, 23.454], [2.274, 9.123, 18.626], [9.293, 3.897, 18.659], [2.341, 6.768, 23.832], [0.591, 9.261, 22.067], [0.593, 6.74, 21.876], [4.035, 4.809, 18.279], [0.59, 4.011, 22.064], [5.84, 2.894, 22.357], [7.592, 0.227, 23.455], [2.338, 4.326, 23.883], [7.589, 6.741, 21.876], [2.396, 7.87, 20.236], [4.089, 1.49, 21.873], [7.591, 5.477, 23.456], [0.593, 1.489, 21.871], [9.341, 2.893, 22.356], [3.879, 4.174, 14.585], [5.842, 4.322, 23.886], [5.856, 0.096, 19.984], [4.09, 5.477, 23.458], [7.592, 1.489, 21.872], [5.883, 9.137, 18.467], [0.591, 5.477, 23.455], [9.341, 6.764, 23.83], [0.518, 1.259, 19.728], [4.091, 4.011, 22.069], [9.355, 0.071, 19.984], [9.341, 8.143, 22.361], [0.516, 7.927, 18.426], [4.094, 9.264, 22.066], [9.341, 1.513, 23.825], [4.612, 2.273, 17.858], [2.342, 8.144, 22.36], [4.145, 1.219, 19.675], [0.592, 0.228, 23.453], [2.169, 9.196, 16.562], [4.049, 6.399, 19.704], [9.334, 2.62, 20.266], [5.84, 9.571, 23.891], [2.968, 0.265, 12.111], [9.341, 4.324, 23.884], [4.08, 10.186, 18.31], [5.952, 3.891, 18.483], [9.582, 0.816, 15.566], [0.542, 6.477, 19.791], [5.842, 1.511, 23.824], [7.591, 4.011, 22.067], [5.838, 6.762, 23.832], [4.093, 2.838, 15.991], [3.892, 5.915, 13.937], [0.376, 10.37, 17.902], [5.896, 8.732, 14.345], [1.218, 4.221, 12.31], [1.316, 10.401, 14.396], [3.909, 7.7, 18.089], [3.074, 0.059, 13.878], [3.254, 6.572, 15.497], [6.536, 4.188, 13.682], [7.682, 8.508, 14.426], [2.226, 0.162, 19.917], [8.836, 7.118, 14.777], [2.736, 6.599, 12.574], [2.433, 3.203, 16.583], [2.757, 4.069, 11.393], [3.841, 8.972, 14.359], [7.616, 7.811, 18.244], [3.95, 1.342, 14.935], [0.394, 9.935, 15.893], [5.498, 6.912, 13.801], [5.554, 8.803, 16.255], [3.682, 8.242, 16.177], [5.939, 2.147, 12.099]]}, "structure_after_r2SCAN": {"cell_angstrom": [10.5, 10.5, 29.0], "elements": "Si Si O O O Si O Si Si O O Si O O Si O O O O O O Si O O Si Si Si Si O O O Si O O O O Si O Si O O O O O Si O O O Si O O Si O Si O O Si O O O Si O Si O O O O O Si O Si O Hf O Hf O O O O O O O O O Hf Hf Hf Hf O O O O O O O Hf Hf Hf O O O O O Hf Hf O O O O Hf O Hf O O O Hf O Hf Hf O Hf O O Hf O O O O Hf Hf Hf O Hf O O O O O Hf O Hf O O O Nb Nb O Nb O O O Ga O O O O Ga O O Ga O O O Nb O O Ga O", "tags": "110100111011100001001011010000100110001000000011011111000101111100111011111111111121212121222112112221222221222212122122121212212121112121111222111111111111111111111111", "positions_angstrom": [[6.774, 4.213, 15.074], [5.76, 7.556, 9.414], [6.332, 1.3, 5.109], [9.896, 2.586, 13.633], [5.314, 8.679, 8.316], [4.929, 1.329, 5.963], [4.188, 4.439, 11.939], [8.042, 4.519, 10.417], [1.861, 7.006, 11.019], [9.841, 3.925, 6.836], [6.506, 4.343, 10.873], [6.55, 0.81, 12.31], [2.663, 2.573, 10.267], [1.359, 10.039, 5.356], [8.41, 9.022, 7.303], [3.289, 8.158, 5.536], [5.456, 6.79, 6.332], [7.948, 3.095, 15.325], [3.045, 9.826, 7.549], [9.927, 9.384, 6.874], [4.57, 6.593, 9.918], [8.284, 3.799, 7.298], [1.504, 0.328, 9.6], [0.297, 6.956, 11.026], [10.483, 0.13, 6.001], [9.319, 7.028, 11.659], [7.74, 1.018, 5.883], [6.879, 6.454, 7.027], [4.402, 2.863, 6.043], [0.426, 1.409, 6.871], [0.238, 1.837, 11.236], [3.821, 6.833, 6.315], [3.861, 0.31, 5.272], [7.411, 5.665, 15.32], [9.268, 8.324, 15.855], [8.003, 7.577, 6.698], [0.567, 2.962, 7.262], [3.082, 6.84, 7.793], [1.227, 1.892, 9.958], [7.867, 2.301, 6.87], [8.279, 9.181, 8.895], [9.19, 0.723, 5.13], [6.716, 6.516, 8.646], [3.444, 5.372, 5.689], [4.472, 10.071, 8.322], [1.948, 3.514, 6.688], [7.624, 1.26, 13.424], [4.094, 10.351, 9.854], [2.856, 9.693, 5.918], [9.309, 6.627, 13.204], [5.481, 3.758, 16.019], [3.526, 5.832, 8.956], [6.454, 8.3, 10.639], [8.675, 1.926, 14.459], [8.104, 3.951, 8.89], [0.556, 2.949, 8.88], [3.469, 4.04, 6.638], [8.459, 6.066, 10.664], [7.447, 10.14, 6.665], [5.574, 10.186, 12.983], [5.653, 3.706, 12.074], [2.397, 8.412, 10.462], [10.282, 3.091, 12.152], [8.953, 3.666, 11.435], [3.98, 4.497, 8.143], [5.157, 0.792, 7.496], [2.293, 5.65, 10.04], [7.334, 0.207, 11.002], [2.625, 10.048, 10.516], [7.414, 4.981, 6.602], [7.784, 9.243, 10.46], [8.879, 8.583, 11.428], [7.009, 6.28, 19.488], [1.714, 5.202, 19.705], [7.049, 1.004, 19.466], [5.226, 7.69, 19.86], [7.032, 10.107, 17.913], [8.765, 5.135, 19.829], [-0.087, 4.949, 17.906], [7.097, 2.402, 18.061], [7.087, 4.886, 17.97], [-0.094, 2.445, 18.021], [1.778, 9.379, 23.607], [5.277, 5.169, 19.715], [1.776, 2.694, 22.082], [1.568, 3.788, 18.205], [5.275, 7.943, 22.087], [8.69, 8.846, 18.279], [3.526, 6.54, 21.601], [5.224, 2.444, 19.906], [8.777, 9.375, 23.612], [7.026, 9.062, 21.795], [1.775, 1.318, 23.554], [8.699, 7.678, 19.953], [1.891, 2.469, 19.761], [3.528, 0.029, 23.179], [1.753, 8.952, 18.397], [8.741, 3.708, 18.376], [1.776, 6.569, 23.557], [0.026, 9.062, 21.792], [0.029, 6.541, 21.6], [3.496, 4.66, 18.002], [0.026, 3.812, 21.789], [5.276, 2.695, 22.082], [7.027, 0.028, 23.18], [1.774, 4.127, 23.608], [7.025, 6.542, 21.601], [1.872, 7.679, 19.968], [3.525, 1.291, 21.598], [7.027, 5.278, 23.18], [0.029, 1.29, 21.596], [8.776, 2.694, 22.081], [3.498, 4.002, 14.301], [5.278, 4.123, 23.611], [5.31, -0.085, 19.726], [3.526, 5.278, 23.183], [7.028, 1.29, 21.597], [5.341, 8.968, 18.238], [0.027, 5.278, 23.18], [8.777, 6.565, 23.555], [-0.015, 1.076, 19.459], [3.527, 3.813, 21.794], [8.833, -0.13, 19.658], [8.776, 7.944, 22.086], [0.008, 7.761, 18.192], [3.53, 9.065, 21.79], [8.776, 1.314, 23.55], [4.036, 2.13, 17.603], [1.778, 7.945, 22.085], [3.593, 1.046, 19.421], [0.027, 0.029, 23.178], [1.656, 8.974, 16.3], [3.508, 6.213, 19.443], [8.785, 2.418, 19.982], [5.276, 9.372, 23.616], [2.629, 0.13, 11.98], [8.777, 4.125, 23.609], [3.533, 10.038, 18.039], [5.399, 3.714, 18.249], [9.22, 0.786, 15.465], [-0.019, 6.286, 19.518], [5.278, 1.313, 23.549], [7.027, 3.813, 21.792], [5.274, 6.564, 23.557], [3.562, 2.703, 15.746], [3.587, 5.794, 13.768], [-0.047, 10.224, 17.679], [5.48, 8.674, 14.149], [1.015, 4.14, 12.233], [0.771, 10.122, 14.132], [3.421, 7.553, 17.838], [2.547, -0.139, 13.726], [2.897, 6.39, 15.32], [6.253, 4.093, 13.524], [7.263, 8.417, 14.187], [1.697, -0.024, 19.698], [8.384, 7.056, 14.7], [2.478, 6.556, 12.432], [1.895, 3.135, 16.261], [2.538, 4.011, 11.29], [3.417, 8.811, 14.146], [7.053, 7.623, 17.978], [3.369, 1.161, 14.781], [-0.078, 9.804, 15.72], [5.158, 6.82, 13.633], [5.103, 8.69, 16.042], [3.23, 8.093, 15.955], [5.64, 2.092, 11.913]]}, "run_times": ["melt and quench of 2 cells with the learned potential PET-MAD, 64 runs (168 atoms): 3,096 to 5,842 s each on 4 vCPUs (AMD EPYC, Intel Xeon).", "r²SCAN relaxation, 127 runs (168 atoms): 116 to 860 s each on 16 vCPUs (AMD EPYC, Intel Xeon).", "HSE06 single point, 4 runs (168 atoms): 423 to 811 s each on 16 vCPUs (AMD EPYC, Intel Xeon)."]}